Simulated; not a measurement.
{"formula": "Th(BH4)3", "space_group": "Fm-3c", "property": "plasma frequency and Fermi velocity", "method": {"name": "r²SCAN", "program": "The DFT code and BoltzTraP2 26.3.1", "known_error": "In our tests on 28 metals, its plasma frequencies missed the measured ones by 13% in the median and were mostly too high, most of all in the magnets Fe and FeSn, at 1.7 and 2.6 times the measured."}, "notes": ["BoltzTraP2 interpolated the bands from 7140 irreducible k-points. The sums over the Fermi surface are at 300 K, without spin–orbit coupling. The plasma frequency is Drude's, unscreened. All electrons are taken to have one mean free path λ, which isn't calculated. Correlations that make electrons heavier are left out.", "These are the figures of the magnetic order that is given, and can change much with that order."], "caution": "The crystal's structure or ground state is in some doubt; see the notes after the results.", "values": {"plasma_frequency_eV": 1.78, "rms_fermi_velocity_1e5_m_per_s": 2.37, "resistivity_times_mean_free_path_1e-16_ohm_m2": 39.4, "spin_polarisation_of_current_percent": 86}, "structure": {"cell": {"a": 11.477}, "sites": [["Th", "8b", 0, 0, 0], ["B", "24c", 0.25, 0, 0], ["H", "96i", 0, 0.0888, 0.19]], "relaxed_in": "r²SCAN", "starting_structure": "a calculated one from the Alexandria database"}, "ground_state": {"method": "r²SCAN", "program": "dft", "energy_above_hull_meV_per_atom": 52, "magnetic_order": "ferromagnetic"}, "notes_on_the_results": {"notes": ["The mean plasma frequency is 1.71 eV for the majority spin and 0.47 eV for the minority spin, which add in squares. In these sums the two spins have 0.19 and 0.06 states per eV and atom, with root-mean-square velocities of 2.64 and 1.26 × 10⁵ m/s. With one relaxation time, the current's spin polarisation is 86%, in favour of the majority spin.", "The remaining notes are on the crystal's structure and ground state.", "DFT often gives a metal weak moments that the real one lacks, so this one's may not be real.", "The ground state's Fermi level lies about 0.5 eV above a gap of about 5.2 eV, with 2 electrons between them for every 32 atoms."]}, "run_times": {"this_property": ["r²SCAN single point with band energies, 20 runs (32 atoms, 6×6×6 k-mesh, spin-polarised): from 22 s (bands at 16 k-points) to 3.2 min (bands at 1,428 k-points) on 16 vCPUs, summing to 25 min.", "BoltzTraP2, band interpolation and Boltzmann transport, 7 runs (32 atoms, 15 bands): from 4 s (72 irreducible k-points) to 2.0 min (2,600 irreducible k-points) on 4 vCPUs (Intel Xeon), summing to 3.0 min.", "BoltzTraP2, band interpolation and Boltzmann transport (32 atoms, 15 bands, 7,140 irreducible k-points): 11 min on 32 vCPUs (Intel Xeon).", "Together these used 13 vCPU-hours."]}}